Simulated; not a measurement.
{"series": "The ions of TiCp₂₋ₙFₙ, in the gas", "what_changes": "the number of Cp ligands that F replaces, n", "about": "These values are gathered from the members' own records, and the series may have further members that aren't given here. A pair of members is compared in the methods that have both. The methods disagree on it if two put it in opposite orders, each by more than any stated margin, and it's otherwise too close to tell if one is within that margin. Signs are counted likewise. A percentage is null where the mean size is within the margin. Agreement between methods doesn't show that they're right.", "quantities": [{"quantity": "the vertical ionisation energy, in eV", "methods_and_checks": ["Single points in PySCF, in a triple-zeta basis with diffuse functions (quadruple zeta for CCSD(T)), on ωB97X-D3(BJ) structures, with a shared spin–orbit shift and, unless the value is vertical, zero-point energy. A member may never have been made. The check that follows covers only the members that are marked as within it. On 24 measured vertical ionisation energies of transition metals' compounds (d⁰ and d¹⁰ halides and oxides, metallocenes and two carbonyls), ωB97M-V is off by a mean of 0.22 eV (2.3%), which passes the limit of 5% that was set beforehand, as do its trends."], "members": [{"member": "TiCp2", "ωB97M-V": 5.93, "PBE0-D3(BJ)": 5.88, "r²SCAN-D4": 5.9, "B2GP-PLYP-D3(BJ)": 5.78}, {"member": "TiCpF", "ωB97M-V": 6.55, "PBE0-D3(BJ)": 6.56, "r²SCAN-D4": 6.55, "B2GP-PLYP-D3(BJ)": 6.54, "CCSD(T)": 6.61}, {"member": "TiF2", "note": "It's within the check.", "ωB97M-V": 8.05, "PBE0-D3(BJ)": 8.13, "r²SCAN-D4": 8.08, "B2GP-PLYP-D3(BJ)": 8.08, "CCSD(T)": 8.08}], "agreement": {"margin": 0.05, "all methods": {"on_each_member's_sign": {"agree": 3, "disagree": 0}, "on_each_pair's_order": {"agree": 3, "disagree": 0}}, "PBE0-D3(BJ) against ωB97M-V": {"on_each_member's_sign": {"agree": 3, "disagree": 0}, "on_each_pair's_order": {"agree": 3, "disagree": 0}, "mean_difference": 0.0133, "mean_absolute_difference_as_percent_of_the_mean_size": 0.7, "mean_absolute_difference_in_changes_between_members_as_percent_of_their_mean_size": 6.1}, "r²SCAN-D4 against ωB97M-V": {"on_each_member's_sign": {"agree": 3, "disagree": 0}, "on_each_pair's_order": {"agree": 3, "disagree": 0}, "mean_difference": 0.0, "mean_absolute_difference_as_percent_of_the_mean_size": 0.3, "mean_absolute_difference_in_changes_between_members_as_percent_of_their_mean_size": 2.8}, "B2GP-PLYP-D3(BJ) against ωB97M-V": {"on_each_member's_sign": {"agree": 3, "disagree": 0}, "on_each_pair's_order": {"agree": 3, "disagree": 0}, "mean_difference": -0.0433, "mean_absolute_difference_as_percent_of_the_mean_size": 0.9, "mean_absolute_difference_in_changes_between_members_as_percent_of_their_mean_size": 8.5}, "CCSD(T) against ωB97M-V": {"on_each_member's_sign": {"agree": 2, "disagree": 0}, "on_each_pair's_order": {"agree": 1, "disagree": 0}, "mean_difference": 0.045, "mean_absolute_difference_as_percent_of_the_mean_size": 0.6, "mean_absolute_difference_in_changes_between_members_as_percent_of_their_mean_size": 2.0}}}, {"quantity": "the adiabatic ionisation energy, in eV", "methods_and_checks": ["Single points in PySCF, in a triple-zeta basis with diffuse functions (quadruple zeta for CCSD(T)), on ωB97X-D3(BJ) structures, with a shared spin–orbit shift and, unless the value is vertical, zero-point energy. A member may never have been made. Each ion has the lowest form that any start reached. Other isomers weren't searched for, and may lie lower. The check that follows covers only the members that are marked as within it. On 23 measured adiabatic ionisation energies of transition metals' compounds (small oxides, carbonyls, Cp compounds and three monofluorides), ωB97M-V is off by a mean of 0.22 eV (2.9%), which passes the limit of 5% that was set beforehand, as do its trends."], "members": [{"member": "TiCp2", "ωB97M-V": 5.84, "PBE0-D3(BJ)": 5.75, "r²SCAN-D4": 5.73, "B2GP-PLYP-D3(BJ)": 5.68}, {"member": "TiCpF", "ωB97M-V": 6.42, "PBE0-D3(BJ)": 6.41, "r²SCAN-D4": 6.42, "B2GP-PLYP-D3(BJ)": 6.42, "CCSD(T)": 6.46}, {"member": "TiF2", "ωB97M-V": 7.85, "PBE0-D3(BJ)": 7.89, "r²SCAN-D4": 7.87, "B2GP-PLYP-D3(BJ)": 7.89, "CCSD(T)": 7.88}], "agreement": {"margin": 0.05, "all methods": {"on_each_member's_sign": {"agree": 3, "disagree": 0}, "on_each_pair's_order": {"agree": 3, "disagree": 0}}, "PBE0-D3(BJ) against ωB97M-V": {"on_each_member's_sign": {"agree": 3, "disagree": 0}, "on_each_pair's_order": {"agree": 3, "disagree": 0}, "mean_difference": -0.02, "mean_absolute_difference_as_percent_of_the_mean_size": 0.7, "mean_absolute_difference_in_changes_between_members_as_percent_of_their_mean_size": 6.5}, "r²SCAN-D4 against ωB97M-V": {"on_each_member's_sign": {"agree": 3, "disagree": 0}, "on_each_pair's_order": {"agree": 3, "disagree": 0}, "mean_difference": -0.03, "mean_absolute_difference_as_percent_of_the_mean_size": 0.6, "mean_absolute_difference_in_changes_between_members_as_percent_of_their_mean_size": 6.5}, "B2GP-PLYP-D3(BJ) against ωB97M-V": {"on_each_member's_sign": {"agree": 3, "disagree": 0}, "on_each_pair's_order": {"agree": 3, "disagree": 0}, "mean_difference": -0.04, "mean_absolute_difference_as_percent_of_the_mean_size": 1.0, "mean_absolute_difference_in_changes_between_members_as_percent_of_their_mean_size": 10.0}, "CCSD(T) against ωB97M-V": {"on_each_member's_sign": {"agree": 2, "disagree": 0}, "on_each_pair's_order": {"agree": 1, "disagree": 0}, "mean_difference": 0.035, "mean_absolute_difference_as_percent_of_the_mean_size": 0.5, "mean_absolute_difference_in_changes_between_members_as_percent_of_their_mean_size": 0.7}}}, {"quantity": "the adiabatic electron affinity, in eV", "methods_and_checks": ["Single points in PySCF, in a triple-zeta basis with diffuse functions (quadruple zeta for CCSD(T)), on ωB97X-D3(BJ) structures, with a shared spin–orbit shift and, unless the value is vertical, zero-point energy. A member may never have been made. Each ion has the lowest form that any start reached. Other isomers weren't searched for, and may lie lower. The check that follows covers only the members that are marked as within it. On 36 measured adiabatic electron affinities of transition metals' compounds (mostly oxides and carbonyls, with only two halides), ωB97M-V is off by a mean of 0.20 eV (9.8%), which passes the limit of 12% that was set beforehand, as do its trends."], "members": [{"member": "TiCp2", "note": "The lowest form found of TiCp2⁻ doesn't hold its electron in ωB97M-V."}, {"member": "TiCpF", "note": "The doublet of TiCpF⁻ lies too close to its quartet to be sure of its spin.", "ωB97M-V": 0.28, "PBE0-D3(BJ)": 0.49, "r²SCAN-D4": 0.56, "B2GP-PLYP-D3(BJ)": 0.3, "CCSD(T)": 0.39}, {"member": "TiF2", "ωB97M-V": 1.07, "PBE0-D3(BJ)": 0.84, "r²SCAN-D4": 0.83, "B2GP-PLYP-D3(BJ)": 0.99, "CCSD(T)": 1.1}], "agreement": {"margin": 0.05, "all methods": {"on_each_member's_sign": {"agree": 2, "disagree": 0}, "on_each_pair's_order": {"agree": 1, "disagree": 0}}, "PBE0-D3(BJ) against ωB97M-V": {"on_each_member's_sign": {"agree": 2, "disagree": 0}, "on_each_pair's_order": {"agree": 1, "disagree": 0}, "mean_difference": -0.01, "mean_absolute_difference_as_percent_of_the_mean_size": 32.6, "mean_absolute_difference_in_changes_between_members_as_percent_of_their_mean_size": 55.7}, "r²SCAN-D4 against ωB97M-V": {"on_each_member's_sign": {"agree": 2, "disagree": 0}, "on_each_pair's_order": {"agree": 1, "disagree": 0}, "mean_difference": 0.02, "mean_absolute_difference_as_percent_of_the_mean_size": 38.5, "mean_absolute_difference_in_changes_between_members_as_percent_of_their_mean_size": 65.8}, "B2GP-PLYP-D3(BJ) against ωB97M-V": {"on_each_member's_sign": {"agree": 2, "disagree": 0}, "on_each_pair's_order": {"agree": 1, "disagree": 0}, "mean_difference": -0.03, "mean_absolute_difference_as_percent_of_the_mean_size": 7.4, "mean_absolute_difference_in_changes_between_members_as_percent_of_their_mean_size": 12.7}, "CCSD(T) against ωB97M-V": {"on_each_member's_sign": {"agree": 2, "disagree": 0}, "on_each_pair's_order": {"agree": 1, "disagree": 0}, "mean_difference": 0.07, "mean_absolute_difference_as_percent_of_the_mean_size": 10.4, "mean_absolute_difference_in_changes_between_members_as_percent_of_their_mean_size": 10.1}}}, {"quantity": "the peak of the total cross section for ionisation by electrons, in Å²", "methods_and_checks": ["The binary-encounter-Bethe (BEB) model, on PySCF's Hartree–Fock orbitals with its threshold moved to DFT's ionisation energy, or on G₀W₀'s levels from ωB97X-D3(BJ). Both have core potentials beyond Ne. On 1 measured peak cross section of a transition metal's compound, BEB on Hartree–Fock's levels is off by 0.30 Å² (2.0%), but that is too few to judge."], "members": [{"member": "TiCp2", "BEB on Hartree–Fock's levels": 25.7, "BEB on G₀W₀'s levels": 29.2}, {"member": "TiCpF", "BEB on Hartree–Fock's levels": 14.7, "BEB on G₀W₀'s levels": 16.8}, {"member": "TiF2", "BEB on Hartree–Fock's levels": 5.23, "BEB on G₀W₀'s levels": 6.34}], "agreement": {"BEB on G₀W₀'s levels against BEB on Hartree–Fock's levels": {"on_each_member's_sign": {"agree": 3, "disagree": 0}, "on_each_pair's_order": {"agree": 3, "disagree": 0}, "mean_difference": 2.24, "mean_absolute_difference_as_percent_of_the_mean_size": 14.7, "mean_absolute_difference_in_changes_between_members_as_percent_of_their_mean_size": 11.7}}}, {"quantity": "the mean static electronic polarisability, in Å³", "methods_and_checks": ["ωB97M-V without its VV10 term, in PySCF, with all electrons in x2c-TZVPPall and diffuse functions. The polarisability is the electronic part alone, from the dipole in small static fields. The check that follows covers only the members that are marked as within it. On 16 measured polarisabilities (of hydrides, halides, three metallocenes and OsO4), ωB97M-V is off by a mean of 0.31 Å³ (3.6%), which passes the limit of 6% that was set beforehand, as do its trends."], "members": [{"member": "TiCp2", "ωB97M-V": 19.5}, {"member": "TiCpF", "ωB97M-V": 12.9}, {"member": "TiF2", "ωB97M-V": 7.92}]}]}